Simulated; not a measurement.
{"formula": "BeSO4", "space_group": "I-4", "property": "relaxed structure and ground state", "method": {"name": "MS2", "program": "VASP 6.6.1", "in_general": "The crystal is relaxed with density functional theory in VASP, a plane-wave PAW code, using MS2, a meta-GGA functional, with spin. DFT starts from a learned potential's guess (PET-MAD or PET-OMat) where that lies near the starting structure, and from the starting structure too where the guess goes far. A few collinear magnetic orders are tried wherever a moment survives, and the relaxation keeps the starting symmetry unless such an order lowers it. All this is at 0 K, for perfectly ordered crystals, without zero-point energy, spin–orbit coupling, a Hubbard U or long-range dispersion forces. VASP gives the energies, forces and stresses, and our own optimiser moves the atoms and the cell, with the stress corrected for the finite cutoff. In our tests, runs on one structure settled in states up to 0.17 eV per atom apart, and volumes were up to 8% too small."}, "values": {"volume_Å3_per_atom": 11.61, "density_g_per_cm3": 2.5, "formation_energy_eV_per_atom": -1.871, "band_gap_eV": 7.7, "least_direct_gap_eV": 7.91, "magnetic_order": "none"}, "structure": {"cell": {"a": 4.498, "c": 6.886}, "sites": [["Be", "2a", 0, 0, 0], ["S", "2c", 0, 0.5, 0.25], ["O", "8g", 0.1376, 0.2667, 0.1299]], "relaxed_in": "MS2", "starting_structure": "a measured one from the Crystallography Open Database", "before_relaxation": {"space_group": "I-4", "cell": {"a": 4.49, "c": 6.9}, "sites": [["Be", "2a", 0, 0, 0], ["S", "2c", 0, 0.5, 0.25], ["O", "8g", 0.128, 0.266, 0.12]]}}, "measured": ["Measured at an unlisted temperature: a = 4.490 Å and c = 6.900 Å (Tschermaks Mineralogische und Petrographische Mitteilungen 5, 227, 1955; COD 1528540). The relaxed volume is 0.1% larger. In the measured cell, the relaxed fractional coordinates put every atom within 0.09 Å of its measured place. One Be atom's 4 nearest O in the measured crystal lie at a mean of 1.56 Å, and in the relaxed one the same atoms lie at a mean of 1.62 Å. Either the calculation or the measurement may be at fault, since published coordinates are often much less sure than the cell."], "notes_on_the_results": {"notes": ["Relaxed BeSO₄: space group I-4, 6 atoms in the primitive cell, 11.61 Å³ per atom, 2.50 g/cm³", "Neighbours: Be has 4 O at 1.62 Å [BeO₄ tetrahedron]. S has 4 O at 1.47 Å. O has 1 S at 1.47 Å and 1 Be at 1.62 Å.", "Formation energy: −1.871 eV per atom, from hcp Be (space group P6_3/mmc), orthorhombic S₈ (space group Fddd) and O₂ molecules.", "Magnetism: no moments survive from a start with parallel spins.", "Band gap (MS2): 7.70 eV, indirect, from the zone-boundary point k = (0.5, 0, 0.5) to Γ. The least direct gap is 7.91 eV, at Γ. Here k is in the reciprocal axes of the conventional cell."]}, "run_times": {"this_calculation": ["VASP, MS2 single point, 2 runs (6 atoms): 28 s (300 k-points) and 44 s (4×4×4 k-mesh, spin-polarised, light settings) on 4 vCPUs.", "The learned potential PET-OMat, finite-difference Hessian to precondition DFT's relaxation (6 atoms): 8 s on 4 vCPUs (AMD EPYC).", "VASP, MS2 relaxation (6 atoms, 4×4×4 k-mesh, 3 steps): 47 s on 4 vCPUs (AMD EPYC).", "VASP, MS2 single point with band energies (6 atoms, 5×5×5 k-mesh, bands at 154 k-points): 87 s on 4 vCPUs (AMD EPYC).", "Together these used 14 vCPU-minutes."]}}